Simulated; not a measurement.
{"material": "amorphous CaHfO₃ on Si", "family": "amorphous insulators on silicon, germanium and other cubic channels", "design": {"channel": "Si", "host": "Hf", "guest": "Ca", "share": 0.5, "nitrogen": 0}, "what": "one periodic stack of amorphous CaHfO₃ and Si(001), with two interfaces", "formula": "Ca23Hf23O85Si88", "method": "A stack is periodic, with two abrupt interfaces on Si(001), and has no native oxide, interlayer, hydrogen or fixed charge. The insulator has just enough extra anions to take the electrons of the faces' cut bonds. The insulator was melted and quenched between the faces by the learned potential PET-MAD, with every mass set to 25 u, under restraints that keep the channel whole, its back bonds free of anions, the anions apart and the film unpolarised. Then r²SCAN relaxed it for up to about eight steps at one k-point, with the channel's inner planes held, and lined up the two sides by the potentials at their atoms. The insulator's edges are medians over 6 cells of the glass alone, which PET-MAD quenched and r²SCAN relaxed. They are from PBE0 with 1/ε∞ of exact exchange, in one snapshot of PET-MAD's zero-point and 300 K vibrations. The channel's edges are HSE06's at r²SCAN's lattice, with the valence edge raised as spin–orbit coupling raises r²SCAN's. The code is our DFT code, but for the channel's lattice and spin–orbit shift and the glass's ε∞, which are VASP's.", "check_against_measurements": {"summary": "This method failed its check, against internal photoemission from one group on 12 channels and photoemission from seven groups on silicon. Between channels, a change in the insulator's conduction edge over the channel's valence edge was 0.68 eV off (root mean square), where 0.5 was allowed and predicting no change gives 0.70. A change of insulator was 0.69 eV off for electrons, against 0.64, and 0.87 for holes, against 0.92. Without silica, both were about twice as far off as predicting no change. Against internal photoemission, the conduction edges of insulators other than silica lay 0.5 eV too low on silicon, on average, and 0.5 eV too high on germanium. Barriers for holes were 0.7 eV too high on average, and Al₂O₃'s and HfO₂'s on silicon 0.9 to 2.3 eV too high. Nine of the alloy channels weren't compared, SiGe among them. The channel's gap, which the barrier for electrons subtracts, is unchecked, as are the density, the permittivity and the bonds.", "properties": {}}, "caveats": ["The potential feels no long-range field, and it sets where the ions near the interface end up, and so the interface's dipole. Melting eight pairs again in r²SCAN moved their mean barriers by up to 0.7 eV, and the standard errors leave that out.", "A stack has a gap if r²SCAN gives it over 0.3 eV at its one k-point. The others are averaged in, and the mean is unsound if they are the majority.", "By our own rule, a cell is partly crystallised if its cations' strongest Bragg peak is over half a perfect crystal's. Glassy ones have 0.15 to 0.4 of it, and some lie between.", "The hybrid's gaps of these glasses can miss those of real films by about 2 eV either way. Silica's is 9.9 eV against a measured 8.9 (Afanas'ev and Stesmans, 2000)."], "against_photoemission": "This very pair wasn't compared. In the check's Al₂Hf₂O₇ on Si, the insulator's conduction edge over the channel's valence edge is 0.76 eV below one group's measured value, and the barrier for holes is 1.77 eV above one group's measured value. In the check's HfO₂ on Si, the insulator's conduction edge over the channel's valence edge is 0.65 eV below the median of 3 series of measurements (whose values span 0.1 eV), and the barrier for holes is 1.12 eV above the median of 6 series of measurements (whose values span 0.6 eV). In the check's Hf₀.₇Si₀.₃O₂ on Si, the insulator's conduction edge over the channel's valence edge is 0.37 eV below the median of 2 series of measurements (whose values span 0.5 eV), and the barrier for holes is 1.20 eV above the median of 2 series of measurements (whose values span 0.6 eV). In the check's Hf₀.₉Si₀.₁O₂ on Si, the insulator's conduction edge over the channel's valence edge is 0.25 eV below one group's measured value, and the barrier for holes is 0.63 eV above one group's measured value. This design may miss by another amount.", "this_stack": {"electron_barrier_ev": 1.461, "hole_barrier_ev": 3.366, "r2scan_gap_at_one_k_point_ev": 1.241}, "mean_of_all_stacks": {"electron_barrier_ev": 1.688, "hole_barrier_ev": 3.138, "percent_with_a_gap": 100.0}, "partly_crystallised": false, "strongest_bragg_peak_of_the_cations": 0.257, "mean_atom_of_the_channel_faces": {"bonds_to_insulator_anions": 2.0, "bonds_to_insulator_cations": 0.0, "bonds_along_the_face": 0.0, "share_with_under_four_bonds": 0.0}, "largest_force_left_ev_angstrom": 0.043, "quench_ps": 13.8, "structure_from_learned_potential": {"lattice_angstrom": [[10.88, 0.0, 0.0], [0.0, 10.88, 0.0], [0.0, 0.0, 32.285]], "sites_fractional": [["Si", 0.0059, 0.0219, 0.4274], ["Si", 0.2155, 0.2334, 0.4226], ["Si", 0.0267, 0.5359, 0.4264], ["Si", 0.2486, 0.7326, 0.4199], ["Si", 0.529, 0.0275, 0.4248], ["Si", 0.7382, 0.245, 0.4217], ["Si", 0.5114, 0.5185, 0.4208], ["Si", 0.7161, 0.7369, 0.4195], ["Si", 0.1172, 0.3808, 0.3808], ["Si", 0.3724, 0.1278, 0.3846], ["Si", 0.1245, 0.8799, 0.3847], ["Si", 0.376, 0.6226, 0.3757], ["Si", 0.6235, 0.3779, 0.3796], ["Si", 0.8731, 0.126, 0.3802], ["Si", 0.6168, 0.8804, 0.3774], ["Si", 0.8758, 0.6321, 0.383], ["Si", 0.9975, 0.2516, 0.3377], ["Si", 0.2513, 0.0, 0.3399], ["Si", 0.0013, 0.7553, 0.3394], ["Si", 0.2479, 0.496, 0.3366], ["Si", 0.4965, 0.2502, 0.3387], ["Si", 0.7511, 0.0002, 0.337], ["Si", 0.498, 0.7518, 0.3353], ["Si", 0.7541, 0.5021, 0.3386], ["Si", 0.125, 0.125, 0.2949], ["Si", 0.375, 0.375, 0.2949], ["Si", 0.125, 0.625, 0.2949], ["Si", 0.375, 0.875, 0.2949], ["Si", 0.625, 0.125, 0.2949], ["Si", 0.875, 0.375, 0.2949], ["Si", 0.625, 0.625, 0.2949], ["Si", 0.875, 0.875, 0.2949], ["Si", 0.0, 0.0, 0.2527], ["Si", 0.25, 0.25, 0.2527], ["Si", 0.0, 0.5, 0.2527], ["Si", 0.25, 0.75, 0.2527], ["Si", 0.5, 0.0, 0.2527], ["Si", 0.75, 0.25, 0.2527], ["Si", 0.5, 0.5, 0.2527], ["Si", 0.75, 0.75, 0.2527], ["Si", 0.125, 0.375, 0.2106], ["Si", 0.375, 0.125, 0.2106], ["Si", 0.125, 0.875, 0.2106], ["Si", 0.375, 0.625, 0.2106], ["Si", 0.625, 0.375, 0.2106], ["Si", 0.875, 0.125, 0.2106], ["Si", 0.625, 0.875, 0.2106], ["Si", 0.875, 0.625, 0.2106], ["Si", 0.0, 0.25, 0.1685], ["Si", 0.25, 0.0, 0.1685], ["Si", 0.0, 0.75, 0.1685], ["Si", 0.25, 0.5, 0.1685], ["Si", 0.5, 0.25, 0.1685], ["Si", 0.75, 0.0, 0.1685], ["Si", 0.5, 0.75, 0.1685], ["Si", 0.75, 0.5, 0.1685], ["Si", 0.125, 0.125, 0.1264], ["Si", 0.375, 0.375, 0.1264], ["Si", 0.125, 0.625, 0.1264], ["Si", 0.375, 0.875, 0.1264], ["Si", 0.625, 0.125, 0.1264], ["Si", 0.875, 0.375, 0.1264], ["Si", 0.625, 0.625, 0.1264], ["Si", 0.875, 0.875, 0.1264], ["Si", 0.9985, 0.0059, 0.0838], ["Si", 0.2495, 0.2453, 0.0826], ["Si", 0.0045, 0.4948, 0.082], ["Si", 0.2495, 0.748, 0.0846], ["Si", 0.5027, 0.9988, 0.0849], ["Si", 0.7495, 0.252, 0.0813], ["Si", 0.5068, 0.4976, 0.0828], ["Si", 0.7544, 0.7411, 0.0831], ["Si", 0.1229, 0.3636, 0.0372], ["Si", 0.3821, 0.1218, 0.0416], ["Si", 0.1287, 0.8819, 0.0444], ["Si", 0.375, 0.6203, 0.0429], ["Si", 0.6339, 0.3821, 0.0357], ["Si", 0.8764, 0.1276, 0.0379], ["Si", 0.6219, 0.8659, 0.0437], ["Si", 0.8849, 0.6207, 0.0381], ["Si", 0.9765, 0.2657, 0.9886], ["Si", 0.2705, 0.9814, 0.0006], ["Si", 0.9948, 0.7755, 0.001], ["Si", 0.2745, 0.4733, 0.0008], ["Si", 0.4845, 0.2664, 0.9987], ["Si", 0.7665, 0.9702, 0.0041], ["Si", 0.4735, 0.7665, 0.0001], ["Si", 0.7803, 0.4919, 0.9889], ["O", 0.9595, 0.0335, 0.8325], ["Hf", 0.8215, 0.2068, 0.6861], ["Ca", 0.5246, 0.7788, 0.4944], ["O", 0.1443, 0.6288, 0.4375], ["Ca", 0.7619, 0.5084, 0.4918], ["Ca", 0.7094, 0.7785, 0.9395], ["O", 0.8796, 0.0281, 0.6858], ["O", 0.7393, 0.2867, 0.8196], ["O", 0.1454, 0.0726, 0.6557], ["Ca", 0.3025, 0.6999, 0.9302], ["Hf", 0.8019, 0.9461, 0.7342], ["O", 0.4933, 0.376, 0.7138], ["O", 0.5221, 0.4084, 0.8845], ["O", 0.6394, 0.133, 0.4354], ["O", 0.8684, 0.5707, 0.5985], ["O", 0.2888, 0.267, 0.8991], ["O", 0.9593, 0.2778, 0.7255], ["O", 0.623, 0.6192, 0.4357], ["O", 0.2239, 0.5321, 0.9585], ["Hf", 0.6613, 0.1235, 0.8117], ["Ca", 0.5798, 0.549, 0.685], ["O", 0.0144, 0.5742, 0.7759], ["Hf", 0.264, 0.6299, 0.6685], ["Ca", 0.038, 0.3044, 0.4954], ["O", 0.7788, 0.1225, 0.7559], ["O", 0.1993, 0.1065, 0.8264], ["O", 0.7138, 0.8788, 0.5479], ["O", 0.7081, 0.996, 0.9592], ["Hf", 0.1205, 0.938, 0.8157], ["O", 0.4522, 0.4726, 0.4636], ["Hf", 0.4629, 0.1961, 0.6947], ["O", 0.579, 0.5411, 0.8166], ["O", 0.8651, 0.8663, 0.9007], ["O", 0.1717, 0.753, 0.7982], ["Ca", 0.3131, 0.4256, 0.7412], ["O", 0.9159, 0.3883, 0.5482], ["Hf", 0.0244, 0.7442, 0.7516], ["O", 0.0084, 0.2132, 0.942], ["O", 0.3781, 0.7416, 0.6272], ["O", 0.7459, 0.5601, 0.9455], ["Ca", 0.9153, 0.4843, 0.7216], ["O", 0.1754, 0.4851, 0.692], ["O", 0.1479, 0.7547, 0.6337], ["Hf", 0.3266, 0.7341, 0.7635], ["Ca", 0.9871, 0.8585, 0.5291], ["O", 0.8393, 0.3983, 0.6639], ["O", 0.3045, 0.5664, 0.7915], ["Ca", 0.142, 0.2681, 0.6848], ["O", 0.4885, 0.14, 0.846], ["O", 0.3562, 0.5111, 0.6274], ["O", 0.9784, 0.496, 0.4723], ["O", 0.1265, 0.7131, 0.5449], ["O", 0.0605, 0.7512, 0.9562], ["O", 0.7059, 0.5526, 0.7433], ["O", 0.8726, 0.6706, 0.5249], ["Hf", 0.6724, 0.6875, 0.7851], ["Hf", 0.7464, 0.7169, 0.5722], ["O", 0.877, 0.3781, 0.9782], ["Ca", 0.284, 0.5925, 0.501], ["O", 0.5223, 0.1457, 0.7652], ["O", 0.6158, 0.6203, 0.5398], ["O", 0.3939, 0.473, 0.5513], ["O", 0.2849, 0.5681, 0.8723], ["Ca", 0.2176, 0.98, 0.7116], ["Ca", 0.8389, 0.079, 0.9161], ["O", 0.2882, 0.2045, 0.7375], ["O", 0.3133, 0.9411, 0.7763], ["O", 0.3964, 0.6309, 0.7119], ["Ca", 0.1413, 0.4157, 0.9069], ["Hf", 0.9808, 0.6771, 0.6351], ["O", 0.2902, 0.2391, 0.5621], ["O", 0.7336, 0.8053, 0.4627], ["O", 0.1073, 0.2941, 0.6144], ["Ca", 0.7318, 0.9907, 0.4896], ["O", 0.527, 0.2102, 0.954], ["Hf", 0.0238, 0.7764, 0.8945], ["O", 0.2428, 0.2954, 0.4667], ["Ca", 0.5232, 0.8899, 0.645], ["Ca", 0.1621, 0.1022, 0.9005], ["O", 0.6175, 0.6771, 0.6201], ["Ca", 0.7096, 0.5053, 0.8737], ["Hf", 0.4155, 0.4873, 0.8386], ["O", 0.8771, 0.1958, 0.6247], ["O", 0.5164, 0.9733, 0.4708], ["Hf", 0.933, 0.3661, 0.6106], ["O", 0.3582, 0.8605, 0.9875], ["O", 0.6403, 0.1894, 0.68], ["O", 0.793, 0.3068, 0.463], ["O", 0.9, 0.8124, 0.6048], ["O", 0.9461, 0.9848, 0.4718], ["O", 0.87, 0.8604, 0.9909], ["O", 0.0957, 0.3899, 0.8333], ["Ca", 0.6152, 0.3784, 0.7698], ["O", 0.5058, 0.754, 0.7767], ["O", 0.3659, 0.9705, 0.5988], ["Hf", 0.2553, 0.1117, 0.6072], ["O", 0.6621, 0.8806, 0.7047], ["O", 0.3479, 0.2292, 0.647], ["O", 0.3905, 0.3377, 0.8053], ["O", 0.4228, 0.0109, 0.6915], ["O", 0.0389, 0.9326, 0.7565], ["O", 0.0844, 0.5272, 0.6068], ["Hf", 0.0083, 0.5608, 0.5463], ["Hf", 0.8201, 0.8891, 0.8373], ["O", 0.132, 0.97, 0.5744], ["O", 0.0386, 0.599, 0.8806], ["Hf", 0.2515, 0.8235, 0.5846], ["O", 0.7326, 0.7152, 0.8445], ["O", 0.955, 0.6819, 0.6956], ["O", 0.1608, 0.8882, 0.8793], ["O", 0.3807, 0.7345, 0.547], ["O", 0.7264, 0.0392, 0.8623], ["O", 0.1028, 0.137, 0.4373], ["O", 0.5113, 0.7198, 0.954], ["O", 0.3796, 0.371, 0.9877], ["Hf", 0.2444, 0.405, 0.5877], ["Ca", 0.9711, 0.0081, 0.6246], ["O", 0.1975, 0.7593, 0.7171], ["Hf", 0.3505, 0.1561, 0.7953], ["Hf", 0.4683, 0.6167, 0.5848], ["Ca", 0.9537, 0.2241, 0.7955], ["O", 0.9829, 0.7986, 0.8319], ["O", 0.3335, 0.759, 0.4595], ["Hf", 0.4609, 0.2428, 0.8977], ["Hf", 0.1245, 0.5629, 0.8259], ["Ca", 0.402, 0.3116, 0.5071], ["O", 0.6886, 0.9338, 0.7921], ["Ca", 0.5168, 0.9429, 0.7484], ["O", 0.2197, 0.0393, 0.9595], ["O", 0.8396, 0.7808, 0.7657], ["O", 0.1572, 0.4504, 0.5331]]}, "structure_after_r2scan": {"lattice_angstrom": [[10.88, 0.0, 0.0], [0.0, 10.88, 0.0], [0.0, 0.0, 32.285]], "sites_fractional": [["Si", 0.0066, 0.0249, 0.4266], ["Si", 0.2176, 0.2342, 0.4222], ["Si", 0.0272, 0.5352, 0.426], ["Si", 0.2466, 0.7334, 0.4191], ["Si", 0.53, 0.0272, 0.4248], ["Si", 0.7367, 0.2464, 0.4216], ["Si", 0.5103, 0.5203, 0.4199], ["Si", 0.7181, 0.7379, 0.4186], ["Si", 0.1182, 0.3806, 0.3807], ["Si", 0.3731, 0.127, 0.3846], ["Si", 0.1233, 0.8814, 0.3847], ["Si", 0.3746, 0.6244, 0.3752], ["Si", 0.6217, 0.3782, 0.3794], ["Si", 0.8725, 0.128, 0.3802], ["Si", 0.6175, 0.8812, 0.3771], ["Si", 0.8767, 0.6315, 0.3827], ["Si", 0.9981, 0.2518, 0.3374], ["Si", 0.2512, 0.9999, 0.3396], ["Si", 0.002, 0.7552, 0.3391], ["Si", 0.2479, 0.4963, 0.3363], ["Si", 0.4966, 0.2496, 0.3384], ["Si", 0.7516, 0.001, 0.3368], ["Si", 0.4985, 0.7522, 0.3352], ["Si", 0.7535, 0.5017, 0.3384], ["Si", 0.125, 0.125, 0.2949], ["Si", 0.375, 0.375, 0.2949], ["Si", 0.125, 0.625, 0.2949], ["Si", 0.375, 0.875, 0.2949], ["Si", 0.625, 0.125, 0.2949], ["Si", 0.875, 0.375, 0.2949], ["Si", 0.625, 0.625, 0.2949], ["Si", 0.875, 0.875, 0.2949], ["Si", 0.0, 0.0, 0.2527], ["Si", 0.25, 0.25, 0.2527], ["Si", 0.0, 0.5, 0.2527], ["Si", 0.25, 0.75, 0.2527], ["Si", 0.5, 0.0, 0.2527], ["Si", 0.75, 0.25, 0.2527], ["Si", 0.5, 0.5, 0.2527], ["Si", 0.75, 0.75, 0.2527], ["Si", 0.125, 0.375, 0.2106], ["Si", 0.375, 0.125, 0.2106], ["Si", 0.125, 0.875, 0.2106], ["Si", 0.375, 0.625, 0.2106], ["Si", 0.625, 0.375, 0.2106], ["Si", 0.875, 0.125, 0.2106], ["Si", 0.625, 0.875, 0.2106], ["Si", 0.875, 0.625, 0.2106], ["Si", 0.0, 0.25, 0.1685], ["Si", 0.25, 0.0, 0.1685], ["Si", 0.0, 0.75, 0.1685], ["Si", 0.25, 0.5, 0.1685], ["Si", 0.5, 0.25, 0.1685], ["Si", 0.75, 0.0, 0.1685], ["Si", 0.5, 0.75, 0.1685], ["Si", 0.75, 0.5, 0.1685], ["Si", 0.125, 0.125, 0.1264], ["Si", 0.375, 0.375, 0.1264], ["Si", 0.125, 0.625, 0.1264], ["Si", 0.375, 0.875, 0.1264], ["Si", 0.625, 0.125, 0.1264], ["Si", 0.875, 0.375, 0.1264], ["Si", 0.625, 0.625, 0.1264], ["Si", 0.875, 0.875, 0.1264], ["Si", 0.9988, 0.0052, 0.0842], ["Si", 0.2494, 0.2456, 0.0829], ["Si", 0.0042, 0.4944, 0.0824], ["Si", 0.2497, 0.7481, 0.085], ["Si", 0.5018, 0.9992, 0.085], ["Si", 0.7496, 0.2524, 0.0816], ["Si", 0.5064, 0.4979, 0.0832], ["Si", 0.7539, 0.7416, 0.0837], ["Si", 0.1227, 0.3644, 0.0377], ["Si", 0.3811, 0.1223, 0.0419], ["Si", 0.1287, 0.8812, 0.045], ["Si", 0.3749, 0.621, 0.0435], ["Si", 0.6333, 0.3824, 0.0364], ["Si", 0.8767, 0.1281, 0.0385], ["Si", 0.6215, 0.8659, 0.0444], ["Si", 0.8837, 0.6207, 0.0393], ["Si", 0.9763, 0.2666, 0.9899], ["Si", 0.2695, 0.9811, 0.0015], ["Si", 0.9931, 0.7747, 0.0028], ["Si", 0.2746, 0.4745, 0.0017], ["Si", 0.4839, 0.2676, 0.0001], ["Si", 0.7659, 0.9712, 0.0053], ["Si", 0.4729, 0.7665, 0.001], ["Si", 0.7795, 0.491, 0.991], ["O", 0.9639, 0.0288, 0.8347], ["Hf", 0.8247, 0.2043, 0.6861], ["Ca", 0.5202, 0.7737, 0.4909], ["O", 0.1443, 0.6284, 0.4371], ["Ca", 0.7612, 0.5139, 0.4886], ["Ca", 0.7083, 0.7775, 0.9429], ["O", 0.8835, 0.0266, 0.6874], ["O", 0.7409, 0.2836, 0.8206], ["O", 0.1466, 0.0692, 0.6566], ["Ca", 0.3021, 0.7025, 0.9311], ["Hf", 0.8057, 0.9436, 0.7356], ["O", 0.493, 0.3727, 0.7151], ["O", 0.5227, 0.4035, 0.885], ["O", 0.6391, 0.1337, 0.4359], ["O", 0.8681, 0.5666, 0.5978], ["O", 0.2916, 0.2639, 0.8994], ["O", 0.9596, 0.2745, 0.7264], ["O", 0.6224, 0.6213, 0.4344], ["O", 0.2249, 0.5334, 0.959], ["Hf", 0.6638, 0.1197, 0.8132], ["Ca", 0.5786, 0.5441, 0.6856], ["O", 0.0145, 0.5688, 0.7769], ["Hf", 0.2667, 0.6274, 0.6688], ["Ca", 0.0388, 0.3024, 0.4932], ["O", 0.7809, 0.1183, 0.758], ["O", 0.206, 0.096, 0.828], ["O", 0.7465, 0.8829, 0.5479], ["O", 0.7077, 0.9951, 0.96], ["Hf", 0.1222, 0.9298, 0.8175], ["O", 0.4541, 0.4781, 0.464], ["Hf", 0.4641, 0.1922, 0.6962], ["O", 0.5787, 0.5388, 0.8181], ["O", 0.8646, 0.861, 0.9023], ["O", 0.1714, 0.7464, 0.7991], ["Ca", 0.3134, 0.4228, 0.7419], ["O", 0.9218, 0.3808, 0.5483], ["Hf", 0.025, 0.738, 0.7522], ["O", 0.0097, 0.2159, 0.9429], ["O", 0.3779, 0.7403, 0.6273], ["O", 0.7447, 0.559, 0.9472], ["Ca", 0.9105, 0.4801, 0.7235], ["O", 0.179, 0.4814, 0.6917], ["O", 0.1474, 0.7489, 0.6341], ["Hf", 0.3274, 0.7309, 0.7642], ["Ca", 0.9794, 0.8576, 0.5284], ["O", 0.8465, 0.3947, 0.6639], ["O", 0.3056, 0.5622, 0.7925], ["Ca", 0.1435, 0.2641, 0.6853], ["O", 0.4907, 0.1357, 0.847], ["O", 0.3595, 0.5098, 0.6273], ["O", 0.9802, 0.4965, 0.4726], ["O", 0.1231, 0.7114, 0.546], ["O", 0.0566, 0.7473, 0.9576], ["O", 0.7053, 0.5461, 0.7444], ["O", 0.8725, 0.6651, 0.5248], ["Hf", 0.6734, 0.6827, 0.786], ["Hf", 0.752, 0.7168, 0.5725], ["O", 0.8763, 0.378, 0.9794], ["Ca", 0.2843, 0.5912, 0.4998], ["O", 0.5233, 0.1422, 0.7663], ["O", 0.6155, 0.6287, 0.5394], ["O", 0.3967, 0.475, 0.5509], ["O", 0.2851, 0.5662, 0.8732], ["Ca", 0.218, 0.9763, 0.7126], ["Ca", 0.8424, 0.0755, 0.9186], ["O", 0.2889, 0.2009, 0.7389], ["O", 0.3157, 0.9302, 0.7764], ["O", 0.3984, 0.6281, 0.7124], ["Ca", 0.1433, 0.4129, 0.9093], ["Hf", 0.9818, 0.6676, 0.6358], ["O", 0.3, 0.2391, 0.5631], ["O", 0.7367, 0.8018, 0.4628], ["O", 0.113, 0.288, 0.614], ["Ca", 0.7347, 0.989, 0.4882], ["O", 0.5281, 0.211, 0.9554], ["Hf", 0.0228, 0.7688, 0.8962], ["O", 0.2466, 0.2957, 0.4665], ["Ca", 0.5228, 0.8873, 0.6462], ["Ca", 0.1621, 0.1002, 0.9012], ["O", 0.6185, 0.6809, 0.6198], ["Ca", 0.7075, 0.5069, 0.8766], ["Hf", 0.4153, 0.4843, 0.84], ["O", 0.8812, 0.1909, 0.6251], ["O", 0.5195, 0.9709, 0.4709], ["Hf", 0.9385, 0.3611, 0.61], ["O", 0.3589, 0.8616, 0.9886], ["O", 0.6429, 0.1892, 0.6815], ["O", 0.7902, 0.3097, 0.4632], ["O", 0.9012, 0.805, 0.6082], ["O", 0.9474, 0.9866, 0.4712], ["O", 0.8709, 0.8625, 0.9921], ["O", 0.0992, 0.3842, 0.8341], ["Ca", 0.6132, 0.3743, 0.7717], ["O", 0.5082, 0.7499, 0.7769], ["O", 0.3653, 0.9685, 0.6003], ["Hf", 0.2545, 0.1107, 0.6074], ["O", 0.6653, 0.8826, 0.7054], ["O", 0.3493, 0.224, 0.6488], ["O", 0.3915, 0.3351, 0.8062], ["O", 0.4243, 0.0071, 0.6932], ["O", 0.0383, 0.9268, 0.758], ["O", 0.0844, 0.5192, 0.6062], ["Hf", 0.0099, 0.5564, 0.5453], ["Hf", 0.8209, 0.8856, 0.8396], ["O", 0.1322, 0.9699, 0.5754], ["O", 0.0376, 0.5921, 0.8816], ["Hf", 0.2495, 0.8221, 0.585], ["O", 0.7338, 0.7113, 0.8452], ["O", 0.9576, 0.6735, 0.6964], ["O", 0.1626, 0.8774, 0.8809], ["O", 0.3789, 0.7361, 0.5467], ["O", 0.7305, 0.0388, 0.864], ["O", 0.104, 0.1392, 0.4374], ["O", 0.5103, 0.7205, 0.9546], ["O", 0.3788, 0.3712, 0.9884], ["Hf", 0.2486, 0.4037, 0.587], ["Ca", 0.972, 0.0011, 0.6258], ["O", 0.1978, 0.7544, 0.7179], ["Hf", 0.353, 0.1545, 0.7968], ["Hf", 0.4699, 0.6196, 0.5839], ["Ca", 0.9532, 0.2203, 0.7965], ["O", 0.9821, 0.7937, 0.8335], ["O", 0.3311, 0.759, 0.4591], ["Hf", 0.4631, 0.2386, 0.899], ["Hf", 0.1251, 0.5575, 0.8271], ["Ca", 0.406, 0.3134, 0.5063], ["O", 0.6911, 0.9304, 0.7939], ["Ca", 0.5193, 0.9395, 0.7497], ["O", 0.2175, 0.0356, 0.9598], ["O", 0.8391, 0.7739, 0.7655], ["O", 0.1611, 0.4479, 0.5325]]}, "definitions": "The barrier for holes is the channel's valence edge less the insulator's, and that for electrons is the insulator's conduction edge less the channel's. By our own rule, the glass's valence edge passes over one filled level for every 20 anions, which in oxides usually puts it 0.2 to 0.7 eV under the highest, and with nitrogen can put it further. Its conduction edge passes over up to as many empty levels that are spread over fewer than ten atoms.", "run_times": ["r²SCAN and HSE06 on the channel's crystal in our DFT code (8 atoms): 26 s on 16 vCPUs (Intel Xeon).", "melt, quench and vibrations of the glass with PET-MAD, 6 runs (105 atoms): 2,150 to 2,675 s each on 4 vCPUs (AMD EPYC).", "r²SCAN relaxation of the glass in our DFT code, 6 runs (105 atoms): 153 to 1,442 s each on 16 vCPUs (AMD EPYC, Intel Xeon).", "levels of the glass in our DFT code, once with HSE06 and twice with dielectric-dependent PBE0, 6 runs (105 atoms): 426 to 1,017 s each on 16 vCPUs (AMD EPYC, Intel Xeon).", "melt and quench of the insulator on the channel with PET-MAD, 10 runs (219 atoms): 526 to 1,757 s each on 16 vCPUs (AMD EPYC, Intel Xeon).", "r²SCAN relaxation of the stack in our DFT code, 10 runs (219 atoms): 156 to 546 s each on 16 vCPUs (AMD EPYC, Intel Xeon)."]}